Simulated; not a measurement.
{"formula": "Sr3ZnNb2O9", "space_group": "P-3m1", "property": "relaxed structure and formation energy", "method": {"name": "r²SCAN", "program": "dft", "known_error": "On oxides and halides in our tests, it missed measured formation enthalpies by 0.07 eV per atom and volumes by 1% on average. Its competing phases and elements may have used one too. Put on one zero, their energies agreed within 0.13 meV per atom in nine of ten, but about one magnetic run in fifty ended in another state."}, "notes": ["The hull is built from a list of measured and predicted phases of these elements, in the same method. Most of those were relaxed by a learned potential and then loosely by DFT, which in a few left the potential's cell as it was.", "In our tests the cohesive energies of 22 transition metals missed by 0.4 eV per atom on average, and a compound carries its elements' errors in proportion.", "A label such as Sr1 counts that element's sites, in the structure's order.", "The formation energy is relative to fcc Sr (ferromagnetic in r²SCAN, unlike the real metal; the moments lower that metal by about 8 meV per Sr atom), hcp Zn, bcc Nb and O₂ molecules.", "Our list of phases has no other structure of this formula, so none was compared.", "The relaxed crystal is itself among the listed phases, one from the Materials Project.", "In a wide-gap oxide of Ti, V, Nb, Ta, Mo or W, the gap in r²SCAN is typically 0 to 15% below the measured edge of absorption, by our tests."], "caution": "Some of these results are doubtful; see the notes after them.", "structure": {"cell": {"a": 5.671, "c": 6.971}, "sites": [["Sr", "1a", 0, 0, 0], ["Sr", "2d", "1/3", "2/3", 0.3349], ["Zn", "1b", 0, 0, 0.5], ["Nb", "2d", "1/3", "2/3", 0.8208], ["O", "3e", 0.5, 0, 0], ["O", "6i", 0.1697, 0.8303, 0.6733]], "relaxed_in": "r²SCAN", "before_relaxation": {"source": "a calculated one from the Materials Project", "space_group": "P-3m1", "cell": {"a": 5.752, "c": 7.059}, "sites": [["Sr", "1a", 0, 0, 0], ["Sr", "2d", "1/3", "2/3", 0.3352], ["Zn", "1b", 0, 0, 0.5], ["Nb", "2d", "1/3", "2/3", 0.8204], ["O", "3e", 0.5, 0, 0], ["O", "6i", 0.1697, 0.8303, 0.6714]]}}, "values": {"formation_energy_eV_per_atom": -3.0, "energy_above_hull_meV_per_atom": 0, "cohesive_energy_eV_per_atom": 6.02, "band_gap_eV": 3.27, "gap_is_direct": false, "least_direct_gap_eV": 3.58, "density_g_per_cm3": 5.63, "volume_Å3_per_atom": 12.94, "magnetic_order": "none", "dimensions_of_bonding": 3, "is_polar": false, "nearest_neighbours_Å": {"Nb–O": 1.91, "Zn–O": 2.06, "Sr–O": 2.82}, "neighbours": {"Sr1": "12 O (6 at 2.82 and 6 at 2.84 Å) [SrO₁₂ cuboctahedron]", "Sr2": "12 O (6 at 2.84 and 6 at 2.85 Å) [SrO₁₂ cuboctahedron]", "Zn": "6 O at 2.06 Å [ZnO₆ octahedron]", "Nb": "6 O (3 at 1.91 and 3 at 2.06 Å) [NbO₆ octahedron, angles 87 to 94°]", "O1": "2 Nb at 2.06 Å (180° apart) and 4 Sr (2 at 2.84 and 2 at 2.85 Å)", "O2": "1 Nb at 1.91 Å, 1 Zn at 2.06 Å (Nb–O–Zn 177°) and 4 Sr (1 at 2.82, 2 at 2.84 and 1 at 2.85 Å)"}, "shortest_distances_of_other_pairs_Å": {"Sr–Nb": 3.39, "Sr–Zn": 3.47, "Zn–Nb": 3.96}, "lowest_mixture_of_other_formulas": [{"formula": "Sr5Nb4O15", "space_group": "P-3c1", "share_of_atoms": 0.533, "formation_energy_eV_per_atom": -3.215, "structure_is_from": "the Materials Project"}, {"formula": "Sr4Nb2O9", "space_group": "P6_3/m", "share_of_atoms": 0.333, "formation_energy_eV_per_atom": -3.182, "structure_is_from": "the Materials Project"}, {"formula": "ZnO", "space_group": "P6_3mc", "share_of_atoms": 0.133, "formation_energy_eV_per_atom": -1.636, "structure_is_from": "the Materials Project"}], "energy_above_that_mixture_meV_per_atom": -6}, "measured": ["Measured: density 5.667 g/cm³ (1:2 ordered hexagonal perovskite, theoretical density from lattice parameters)."], "notes_on_the_results": {"notes": ["A learned potential took the relaxation's first steps, and DFT finished it. Its relaxation looked for no distortion of lower symmetry, except any that an order of spins or orbitals brings. A separate calculation of its harmonic phonons, in the same method, gave an imaginary mode. That may mean that the crystal would distort at 0 K. These values are for the structure as given.", "Through its 12 O, Sr1 shares faces with 6 Sr, 2 Zn and 6 Nb, and corners with 12 Sr. Through its 12 O, Sr2 shares faces with 6 Sr, 3 Zn and 5 Nb, and corners with 12 Sr. Through its 6 O, Zn shares faces with 8 Sr, and corners with 6 Nb. Through its 6 O, Nb shares faces with 8 Sr, and corners with 3 Zn and 3 Nb (Nb–O–Nb 180°).", "No moments survive from a start with parallel spins.", "The band gap is indirect, from a point near k = (0.36, 0, 0.22) to Γ. The least direct gap lies at a point near k = (0.06, 0, 0.35). Here k is in the reciprocal axes of the conventional cell."]}, "run_times": {"relaxation_and_ground_state": ["The learned potential PET-MAD, first guess at the structure, which DFT may not use (15 atoms): 11 s on 4 vCPUs (Intel Xeon).", "r²SCAN single point, 2 runs (15 atoms): 8 s (243 k-points) and 14 s (4×4×4 k-mesh, spin-polarised) on 4 vCPUs.", "r²SCAN relaxation (15 atoms, 4×4×4 k-mesh, 5 steps): 9 s on 4 vCPUs (AMD EPYC 9R45).", "r²SCAN single point with band energies, 5 runs (15 atoms, 4×4×4 k-mesh): from 6 s (bands at 6 k-points) to 34 s (bands at 39 k-points) on 4 vCPUs, summing to 70 s.", "Together these used 7.5 vCPU-minutes."]}}